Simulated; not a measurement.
{"formula": "VCrCo2", "space_group": "P4/mmm", "property": "optical response and colour of a metal", "method": {"name": "r²SCAN", "program": "dft", "known_error": "In our tests on 21 metals, its reflectance near 633 nm missed the measured one by 4 percentage points in the median, but by 19 to 28 in copper, TiN and AuAl₂, and in an earlier test by 38 in VN."}, "notes": ["The spectrum is that of independent particles, without local fields or spin–orbit coupling. The free electrons' damping isn't calculated, but taken as 0.1 eV. The transitions between bands are smeared by 0.1 eV, and their lifetimes, which would smooth peaks and dips, are left out.", "A reflectance is a flat surface's at normal incidence, and the colour is that of its mirror reflection in daylight. They and ε are means over polarisations. The film is free-standing and has that mean ε, and the sunlight is AM1.5G. The sphere is far smaller than the wavelength, and a value for a range is a mean over photon energy.", "These are the figures of the magnetic order that is given, and can change much with that order. The plasma energy and colour can be far off if the moments are false.", "The lowest plasmon is taken as the first energy at which ε₁ rises through zero with an ε₂ under 2, or under 5 if that zero is sharp. The strongest peak of energy loss can lie far higher. Over 8 eV ε₁ often grazes zero, so the plasmon can be many eV wide, and another zero could have counted. Its energy hasn't been tested against measurement.", "The remaining notes are on the crystal's structure and ground state.", "r²SCAN puts the magnetic metals Cr, Fe and Co too low in energy beside many of their compounds, so one that has been made can seem unstable, most of all where that element is among its competing phases.", "r²SCAN can give a metal moments that are too large, or that the real one lacks, and can choose the wrong order."], "caution": "The crystal's structure or ground state is in some doubt; see the notes after the results.", "values": {"unscreened_plasma_energy_of_free_electrons_eV": 4.2, "least_unscreened_plasma_energy_over_polarisations_eV": 4.11, "polarisation_of_plasmon_and_onset": "none, as they are those of the mean ε", "lowest_plasmon_eV": 16.09, "interband_onset_eV": null, "reflectance_percent": {"450 nm": 59, "550 nm": 59, "633 nm": 57, "650 nm": 57}, "permittivity_at_633_nm": {"ε1": 12, "ε2": 31}, "interband_ε2": {"0.5 eV": 48, "0.75 eV": 38, "1 eV": 26, "1.25 eV": 22, "1.5 eV": 25, "2 eV": 31, "3 eV": 23, "5 eV": 8.5}, "colour_CIELAB": {"L*": 81, "a*": -1, "b*": -1, "C*": 1}, "sunlight_absorbed_by_an_opaque_piece_percent": 42, "daylight_through_a_10_nm_film_percent": 13, "width_of_hyperbolic_range_eV": 0.0, "absorption_of_a_small_sphere_in_water_um2_per_um3": {"400 to 700 nm": 8.5, "700 to 1350 nm": 4.0}, "mean_interband_ε2_from_800_to_2500_nm": 30}, "structure": {"cell": {"a": 4.044, "c": 2.887}, "sites": [["V", "1a", 0, 0, 0], ["Cr", "1c", 0.5, 0.5, 0], ["Co", "2e", 0, 0.5, 0.5]], "relaxed_in": "r²SCAN", "starting_structure": "a calculated one from the Alexandria database"}, "ground_state": {"method": "r²SCAN", "program": "dft", "energy_above_hull_meV_per_atom": 52, "magnetic_order": "ferromagnetic"}, "notes_on_the_results": {"notes": ["The free electrons' plasma energy is 4.20 eV (4.1 across c and 4.4 along c). The mean ε₁ first rises through zero at 0.98 eV, but with an ε₂ of 29 that is too damped to count as a plasmon. The lowest zero that is sharp, or has little loss, is the plasmon at 16.09 eV.", "Up to 8 eV, the mean ε₂ of the transitions between bands has a local peak of 33 at 2.2 eV. It is already over 1 at 0.3 eV, the lowest energy that is looked at, so no onset is given. A clear window, in which it stays under 1 just above the plasmon, is looked for only where the plasmon lies under 5 eV.", "The absorption of a small sphere of it in water has no strong, clear peak between 0.5 and 5 eV, but rises to 46 μm² per μm³ by 5 eV. The sphere's plasmon needs ε₁ near −3.5 and a small ε₂.", "From 2.98 eV to 3.21 eV, ε₁ is negative for one polarisation and positive for another, and that is the widest of several such stretches. But to count as hyperbolic it has to be larger in size than ε₂ in both, and no such range is 0.05 eV wide. Within that stretch it comes nearest at 3.12 eV, where ε is 0.68 + 24i across c and −3.0 + 21i along c.", "The remaining notes are on the crystal's structure and ground state.", "The crystal's relaxation moved far from the starting structure."]}, "run_times": {"this_property": ["r²SCAN single point with independent-particle optics (4 atoms, 4,320 k-points, 2,160-point k-mesh for the optics, 72 bands, k·p interpolation between the k-points, spin-polarised): 3.0 min on 4 vCPUs (Intel Xeon)."]}}